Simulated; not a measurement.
{"formula": "MgZr2In", "space_group": "I4/mmm", "property": "optical response and colour of a metal", "method": {"name": "r²SCAN", "program": "dft", "known_error": "In our tests on 21 metals, its reflectance near 633 nm missed the measured one by 4 percentage points in the median, but by 19 to 28 in copper, TiN and AuAl₂, and in an earlier test by 38 in VN."}, "notes": ["The spectrum is that of independent particles, without local fields or spin–orbit coupling. The free electrons' damping isn't calculated, but taken as 0.1 eV. The transitions between bands are smeared by 0.1 eV, and their lifetimes, which would smooth peaks and dips, are left out.", "A reflectance is a flat surface's at normal incidence, and the colour is that of its mirror reflection in daylight. They and ε are means over polarisations. The film is free-standing and has that mean ε, and the sunlight is AM1.5G. The sphere is far smaller than the wavelength, and a value for a range is a mean over photon energy. The dip is the lowest clear local minimum from 390 to 750 nm, and its place is only rough.", "These are the figures of the magnetic order that is given, and can change much with that order. The plasma energy and colour can be far off if the moments are false. Its magnetic order, with its orbitals, has less symmetry than the structure, and so adds to any difference between polarisations. Domains, or warmth, would average that part out.", "The lowest plasmon is taken as the first energy at which ε₁ rises through zero with an ε₂ under 2, or under 5 if that zero is sharp. The strongest peak of energy loss can lie far higher. Over 8 eV ε₁ often grazes zero, so the plasmon can be many eV wide, and another zero could have counted. Its energy hasn't been tested against measurement."], "caution": "The crystal's structure or ground state is in some doubt; see the notes after the results.", "structure": {"cell": {"a": 4.424, "c": 8.936}, "sites": [["Mg", "2a", 0, 0, 0], ["Zr", "4d", 0, 0.5, 0.25], ["In", "2b", 0, 0, 0.5]], "relaxed_in": "r²SCAN", "starting_structure": "a calculated one from the Alexandria database"}, "values": {"unscreened_plasma_energy_of_free_electrons_eV": 3.25, "polarisation_of_plasmon_and_onset": "across c", "lowest_plasmon_eV": 14.17, "interband_onset_eV": null, "reflectance_percent": {"450 nm": 48, "550 nm": 48, "633 nm": 48, "650 nm": 49}, "permittivity_at_633_nm": {"ε1": 2.2, "ε2": 17}, "dip_in_reflectance": {"wavelength_nm": 580, "reflectance_percent": 47}, "interband_ε2": {"0.5 eV": 70, "0.75 eV": 46, "1 eV": 25, "1.25 eV": 21, "1.5 eV": 19, "2 eV": 16, "3 eV": 16, "5 eV": 8.5}, "colour_CIELAB": {"L*": 75, "a*": 0, "b*": -1, "C*": 1}, "sunlight_absorbed_by_an_opaque_piece_percent": 45, "daylight_through_a_10_nm_film_percent": 27, "width_of_hyperbolic_range_eV": null, "absorption_of_a_small_sphere_in_water_um2_per_um3": {"400 to 700 nm": 15, "700 to 1350 nm": 6.6}, "mean_interband_ε2_from_800_to_2500_nm": 33}, "ground_state": {"method": "r²SCAN", "program": "dft", "energy_above_hull_meV_per_atom": 43, "magnetic_order": "antiferromagnetic"}, "notes_on_the_results": {"notes": ["The free electrons' plasma energy is 3.25 eV (3.5 across c and 2.6 along c). The plasmon is given for light polarised across c, where the crystal conducts best. That polarisation's ε₁ first rises through zero at 1.81 eV, but with an ε₂ of 16 that is too damped to count as a plasmon. The lowest zero that is sharp, or has little loss, is the plasmon at 14.17 eV.", "Up to 8 eV, the mean ε₂ of the transitions between bands has a local peak of 9.2 at 4.8 eV. For light polarised across c, the ε₂ of the transitions between bands is already over 1 at 0.3 eV, the lowest energy that is looked at, so no onset is given. A clear window, in which it stays under 1 just above the plasmon, is looked for only where the plasmon lies under 5 eV.", "At 633 nm, depending on the polarisation, it reflects 47% across c and 51% along c, a contrast of 5 points by the unrounded values.", "The absorption of a small sphere of it in water has no strong, clear peak between 0.5 and 5 eV, but rises to 57 μm² per μm³ by 5 eV. The sphere's plasmon needs ε₁ near −3.5 and a small ε₂.", "From 4.64 eV to 6.17 eV, ε₁ is negative for one polarisation and positive for another, and that is the widest of several such stretches. But to count as hyperbolic it has to be larger in size than ε₂ in both, and no such range is 0.05 eV wide. Within that stretch it comes nearest at 5.44 eV, where ε is −2.6 + 9.3i across c and 2.0 + 6.9i along c.", "The order of its spins splits polarisations that the structure makes alike, so its contrast between polarisations and any hyperbolic range may owe something to that order, and aren't given as values.", "The remaining notes are on the crystal's structure and ground state.", "DFT often gives a metal weak moments that the real one lacks, so this one's may not be real."]}, "run_times": {"this_property": ["r²SCAN single point with independent-particle optics (8 atoms, 1,600 k-points, 800-point k-mesh for the optics, 118 bands, k·p interpolation between the k-points, spin-polarised): 2.0 min on 16 vCPUs (AMD EPYC)."]}}